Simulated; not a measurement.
{"formula": "Tl", "space_group": "P6_3/mmc", "property": "orbital make-up of the electronic states", "method": {"name": "r²SCAN, with Löwdin's projections of the states", "program": "our DFT code", "known_error": "In our tests on 61 crystals, our DFT code and VASP agreed within 0.05 eV on a centre and 1 point on a share nine times in ten, but another choice of orbitals often changes a share by 10 to 60% of itself, and typically moves a centre by 0.1 eV, or by 0.3 for an early metal's d and 0.7 for a metal's p."}, "notes": ["Our DFT code projects the states on free atoms' orbitals, made orthogonal by Löwdin's method, and our own script averages over energy, so counts and shares are approximate.", "A shell's centre is the mean energy of the middle 80% of its filled states, over all its element's atoms, and its marks are the means around their 10% and 90% points. Its count includes its share of the bonds, so a formally empty shell has one too.", "Energies are from the Fermi level, and states are counted down to −17 eV. A shell may have gaps between its marks, so its centre is a mean and needn't be a level. Weight in a distant band can pull a mark far out, and the centre too.", "Densities of states are of both spins, and are converged to about 5%, except beside narrow peaks and in dips. Those at the Fermi level are averaged over about 0.1 eV, so beside a steep edge they take in its tail.", "The rest of the states lies in shells that aren't named, such as most elements' outer s, or in no orbital, as between the atoms.", "These states are calculated without spin–orbit coupling, which would split Tl 6p."], "caution": "The crystal's structure or ground state is in some doubt; see the notes after the results.", "structure": {"cell": {"a": 3.54, "c": 5.548}, "sites": [["Tl", "2c", "1/3", "2/3", 0.25]], "relaxed_in": "r²SCAN", "starting_structure": "a measured one from the Crystallography Open Database"}, "values": {"filled_shells": {"Tl 6s": {"electrons_per_atom": 1.6, "centre_eV": -5.72, "lower_mark_eV": -8.6, "upper_mark_eV": -2.9}, "Tl 6p": {"electrons_per_atom": 1.5, "centre_eV": -3.22, "lower_mark_eV": -8.6, "upper_mark_eV": -0.4}}, "states_at_the_fermi_level_per_eV_per_atom": 0.41, "mean_states_per_eV_per_atom_in_ranges_from_the_fermi_level": {"−1.5 to 0 eV": 0.54, "−0.3 to 0 eV": 0.42, "0 to 0.3 eV": 0.4, "0 to 1.5 eV": 0.48}, "shares_at_the_fermi_level_percent": {"Tl 6p": 75, "Tl 6s": 22, "the rest": 2}, "states_at_the_fermi_level_per_eV_per_atom_of_its_element": {"Tl 6s": 0.091, "Tl 6p": 0.3}}, "ground_state": {"method": "r²SCAN", "program": "our DFT code", "energy_above_hull_meV_per_atom": 0, "magnetic_order": "none"}, "notes_on_the_results": {"notes": ["Within 1.5 eV of the Fermi level the density of states, per eV and atom and averaged over about 0.1 eV, is highest (0.75) at −0.95 eV. Within 1.5 eV of the Fermi level it is lowest (0.36) at the lower end of that range.", "The remaining notes are on the crystal's structure and ground state.", "Its volume ends 5% larger than in the measured structure from which it began, which is beyond the usual error."]}, "run_times": {"this_property": ["Our DFT code, r²SCAN single point with density of states (2 atoms, 1,008 k-points, 5,292-point k-mesh for the density of states): 9 s on 4 vCPUs (AMD EPYC)."]}}